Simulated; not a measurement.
{"formula": "Sr2ZnGe", "space_group": "P2_1/m", "property": "relaxed structure and formation energy", "method": {"name": "r²SCAN", "program": "dft", "known_error": "On alloys and other crystals with few anions or none in our tests, it missed measured formation enthalpies by 0.05 eV per atom and volumes by 1.5% on average. Its competing phases and elements may have used any of our builds. Put on one zero, their energies agreed within 0.13 meV per atom in nine of ten, but about one magnetic run in fifty ended in another state."}, "notes": ["A learned potential took the relaxation's first steps, and DFT finished it. No distortion of lower symmetry was looked for, except any that an order of spins or orbitals brings, so the crystal may be unstable against one.", "The hull is built from a list of measured and predicted phases of these elements, in the same method. Most of those were relaxed by a learned potential and then loosely by DFT, which in a few left the potential's cell as it was.", "A label such as Sr1 counts that element's sites, in the structure's order.", "The formation energy is relative to fcc Sr (ferromagnetic in r²SCAN, unlike the real metal; the moments lower that metal by about 8 meV per Sr atom), hcp Zn and diamond Ge.", "Our list of phases has no other structure of this formula, so none was compared."], "caution": "Some of these results are doubtful; see the notes after them.", "structure": {"cell": {"a": 6.528, "b": 4.437, "c": 8.758, "beta": 109.84}, "sites": [["Sr", "2e", 0.2106, 0.25, 0.4239], ["Sr", "2e", 0.2227, 0.25, 0.9339], ["Zn", "2e", 0.6146, 0.25, 0.7759], ["Ge", "2e", 0.6362, 0.25, 0.2851]], "relaxed_in": "r²SCAN", "before_relaxation": {"source": "a calculated one from the Alexandria database", "space_group": "P2_1/m", "cell": {"a": 6.54, "b": 4.501, "c": 8.76, "beta": 109.78}, "sites": [["Sr", "2e", 0.2097, 0.25, 0.4248], ["Sr", "2e", 0.2217, 0.25, 0.9327], ["Zn", "2e", 0.6194, 0.25, 0.7771], ["Ge", "2e", 0.6378, 0.25, 0.2852]]}}, "values": {"formation_energy_eV_per_atom": -0.51, "energy_above_hull_meV_per_atom": 39, "cohesive_energy_eV_per_atom": 2.75, "band_gap_eV": 0.05, "gap_is_direct": false, "least_direct_gap_eV": 0.2, "density_g_per_cm3": 4.36, "volume_Å3_per_atom": 29.82, "magnetic_order": "none", "dimensions_of_bonding": 3, "is_polar": false, "nearest_neighbours_Å": {"Zn–Ge": 2.7, "Sr–Ge": 3.26, "Sr–Zn": 3.26}, "neighbours": {"Sr1": "3 Zn (2 at 3.26 and 1 at 3.31 Å), 4 Ge (2 at 3.27, 1 at 3.39 and 1 at 3.53 Å) and 6 Sr (4 at 4.09 and 2 at 4.19 Å)", "Sr2": "3 Ge (2 at 3.26 and 1 at 3.33 Å), 4 Zn (2 at 3.27, 1 at 3.30 and 1 at 3.73 Å) and 6 Sr (2 at 4.06, 2 at 4.09 and 2 at 4.12 Å)", "Zn": "2 Ge at 2.70 Å (110° apart) and 7 Sr (6 at 3.26 to 3.31 and 1 at 3.73 Å)", "Ge": "2 Zn at 2.70 Å (110° apart) and 7 Sr at 3.26 to 3.53 Å"}, "lowest_mixture_of_other_formulas": [{"formula": "Sr2Ge", "space_group": "Pnma", "share_of_atoms": 0.625, "formation_energy_eV_per_atom": -0.649, "structure_is_from": "the Materials Project"}, {"formula": "SrZn5", "space_group": "Pnma", "share_of_atoms": 0.25, "formation_energy_eV_per_atom": -0.26, "structure_is_from": "the Materials Project"}, {"formula": "SrZnGe", "space_group": "P6_3/mmc", "share_of_atoms": 0.125, "formation_energy_eV_per_atom": -0.63, "structure_is_by_analogy": true}], "energy_above_that_mixture_meV_per_atom": 39}, "notes_on_the_results": {"notes": ["With a gap as narrow as this crystal's, r²SCAN can put the wrong valley lowest, as it does in Ge.", "The relaxed crystal is itself among the listed phases, one from Alexandria.", "No moments survive from a start with parallel spins.", "The band gap is indirect, from a point near k = (0.43, 0.08, −0.64) to a point near k = (0.17, 0.01, 0.33). The least direct gap lies at a point near k = (0.17, 0, 0.33). Here k is in the reciprocal axes of the conventional cell.", "In r²SCAN, a gap as narrow as this crystal's is often half the real one, or less."]}, "run_times": {"relaxation_and_ground_state": ["The learned potential PET-MAD, first guess at the structure, which DFT may not use (8 atoms): 14 s on 4 vCPUs (Intel Xeon).", "r²SCAN single point, 4 runs (8 atoms): from 11 s (36 k-points, spin-polarised) to 26 s (192 k-points) on 4 vCPUs, summing to 67 s.", "r²SCAN single point (8 atoms, 168 k-points): 3 s on 16 vCPUs (AMD EPYC).", "r²SCAN relaxation (8 atoms, 168 k-points, 6 steps): 6 s on 16 vCPUs (AMD EPYC).", "r²SCAN single point with band energies, 2 runs (8 atoms, 96 k-points): 6 s (bands at 88 k-points) and 16 s (bands at 169 k-points) on 16 vCPUs (AMD EPYC).", "r²SCAN single point with band energies, 2 runs (8 atoms, 96 k-points): 8 s (bands at 10 k-points) and 15 s (bands at 54 k-points) on 4 vCPUs (Intel Xeon 6975P-C).", "Together these used 15 vCPU-minutes."]}}